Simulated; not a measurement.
{"formula": "Cs2AgVS4", "space_group": "Fddd", "property": "the band gap in LAK, TASK, mTASK or HLE17, semilocal stand-ins for a hybrid", "method": {"name": "a meta-GGA made for gaps, starting from the crystal as relaxed in r²SCAN+rVV10", "program": "VASP 6.6.1", "settings": {"functional": "mTASK"}, "run_in": "mTASK", "in_general": "Each meta-GGA is self-consistent on the ground state's structure and magnetic order, without spin–orbit coupling. In our tests against measured gaps, mean errors for s–p semiconductors and wide-gap insulators were: TASK +0.1 and −0.5 eV, mTASK +0.4 and +0.5, LAK −0.2 and −2.4, HLE17 −0.3 and −1.7, and r²SCAN −0.6 and −2.5. All were low for oxides with empty d shells, and TASK averaged −0.7 in oxides and fluorides. VASP gives the levels, and our own scripts find the band edges. Any check in GPAW calls Libxc through a wrapper of our own for LAK and HLE17, and makes some of its PAW files afresh."}, "values": {"band_gap_in_mTASK_in_eV": 1.98, "excess_of_the_least_direct_gap_over_the_band_gap_in_mTASK_in_eV": 0.14}, "structure": {"origin_choice": 2, "cell": {"a": 5.812, "b": 13.916, "c": 23.981}, "sites": [["Cs", "16g", 0.125, 0.125, 0.4448], ["Ag", "8a", 0.125, 0.125, 0.125], ["V", "8b", 0.125, 0.125, 0.625], ["S", "32h", 0.0799, 0.2823, 0.9283]], "relaxed_in": "r²SCAN+rVV10", "starting_structure": "a measured one from the Crystallography Open Database"}, "notes_on_the_results": {"notes": ["Band gap in mTASK, by VASP, on the structure that r²SCAN+rVV10 gave: 1.98 eV, indirect, from a point near k = (0.52, 0, 0.06) to Γ. The least direct gap is 2.13 eV, at a point near k = (0.51, 0, 0.05). Here k is in the reciprocal axes of the conventional cell.", "Band gap in r²SCAN+rVV10 itself, by our DFT code in the ground state: 1.61 eV, indirect, from a point near k = (0.52, 0, 0.05) to Γ."]}, "run_times": {"this_calculation": ["VASP, mTASK ground state and band-edge search (16 atoms, 20 k-points): 22 min on 16 vCPUs (AMD EPYC)."]}}